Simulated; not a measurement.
{"formula": "Ca2SiO4", "space_group": "I4/mmm", "property": "point defect", "of": {"defect": "interstitial O"}, "method": {"name": "r²SCAN supercell at one k-point, searched from several starting structures in PBEsol, corrected for its size, and set against HSE06's band edges", "program": "VASP 6.6.1, with our DFT code for the band edges and the permittivity, and pydefect 0.10.1 for the correction"}, "notes": ["Charges from +2 to −2 were calculated, in a supercell of 63 atoms whose images lie 9.5 Å apart. There, at one mean-value k-point, away from Γ, VASP relaxed 15 defect structures with PBEsol, and then, with r²SCAN, the best at each charge that the defect held. A relaxation stops, often at its first step in the second functional, once it is predicted to gain under 4 meV more in the first or 8 meV in the second, and that gain is counted. One that runs out of steps may have up to 50 meV left. The size correction (after Kumagai and Oba) uses a static permittivity of 11.7 to 16.3 by axis.", "The remaining notes are on the crystal's structure and ground state.", "The gap in r²SCAN is typically 20 to 30% too narrow, by our tests."], "caution": "Some of these results are doubtful; see the notes after them.", "structure": {"cell": {"a": 3.567, "c": 11.637}, "sites": [["Ca", "4e", 0, 0, 0.3538], ["Si", "2a", 0, 0, 0], ["O", "4c", 0, 0.5, 0], ["O", "4e", 0, 0, 0.1553]], "relaxed_in": "r²SCAN", "starting_structure": "a calculated one from the Materials Project"}, "values": {"host_band_gap_eV": 6.13, "stable_charges": [1, 0, -1, -2], "transition_levels": [{"charges": "+1/0", "above_valence_band_eV": 0.71, "below_conduction_band_eV": 5.42}, {"charges": "0/-1", "above_valence_band_eV": 3.13, "below_conduction_band_eV": 2.99}, {"charges": "-1/-2", "above_valence_band_eV": 3.15, "below_conduction_band_eV": 2.97}], "formation_energy_with_fermi_level_at_valence_band_top_eV": {"+1": 2.2, "0": 2.9, "-1": 6.04, "-2": 9.19}, "formation_energy_with_fermi_level_in_mid_gap_eV": 2.9, "growth_for_these_energies": {"favours_the_defect": "most", "chemical_potentials_from_elements_at_0_K_eV": {"O": -1.1}, "in_equilibrium_with": ["the phases into which the crystal would decompose, in its place", "O₂ gas at 1000 K and 1 bar"]}, "opposite_growth": {"chemical_potentials_from_elements_at_0_K_eV": {"O": -5.1}, "in_equilibrium_with": ["the phases into which the crystal would decompose, in its place", "elemental Si", "solid Ca₃SiO₅ from the Materials Project", "solid Ca₈Si₅O₁₈ from the Materials Project"], "adds_to_formation_energy_eV": 4.0}, "unpaired_electrons": {"+1": 1, "0": 0, "-1": 1, "-2": 0}, "capture_of_a_carrier": {"charge_before": -1, "captures": "hole", "zero_phonon_line_eV": 3.13, "relaxation_energy_eV": 2.31, "mean_phonon_energy_meV": 32, "huang_rhys_factor": 72.9, "classical_barrier_to_nonradiative_capture_eV": 0.07, "emission_peak_if_radiative_eV": null, "emission_width_at_300_K_eV": null}}, "ground_state": {"method": "r²SCAN", "program": "our DFT code", "energy_above_hull_meV_per_atom": 153, "magnetic_order": "none"}, "notes_on_the_results": {"notes": ["Aligned by the mean electrostatic potential, HSE06's valence-band top lies 0.80 eV below r²SCAN's, and its conduction-band bottom 0.41 eV above r²SCAN's, whose gap is 4.92 eV with the supercell's settings. Unless it is said below, a deep level stays put while those edges move, so its depth changes by that edge's shift.", "At a charge of −2, it has 4 Ca at 2.09 Å and 4 O at 2.44 Å. At a charge of −1, with one unpaired electron and 87% of the atoms' spin on two O, it has 4 O at 2.07 to 2.48 Å and 4 Ca at 2.12 to 2.35 Å. At a charge of 0, it has 1 O at 1.47 Å. At a charge of +1, with one unpaired electron and 56% of the atoms' spin on three O, it has 1 O at 1.40 Å.", "These energies put the crystal 129 meV per atom above its competing phases of other formulas, so it is taken as level with them, which narrows the chemical potentials' range or fixes them. From its element at 0 K, whatever else that would form, it costs 1.10 eV less.", "At a charge of −1 the defect can capture a hole from the valence-band top, which frees 3.13 eV. The atoms then move, by 3.4 amu^½ Å in mass-weighted distance, and give 2.31 eV to phonons, so the emission peaks at 0.83 eV. Of that relaxation, 0.38 eV is the correction for the cell's size, mostly for the ions' polarisation beyond it. The motion and its forces are only those within the cell. By the forces that set off that motion, the phonons' mean energy is 32 meV, and so the Huang–Rhys factor is 73. That makes the band 0.64 eV wide at half its height in the cold, and 0.86 eV at 300 K. The two states' parabolas cross 0.07 eV up, which is the classical barrier to capture without light. Any error in HSE06's gap passes into these energies. Stiff modes rule the phonons' mean energy, so the Huang–Rhys factor is a lower bound. By these energies so much of what the capture frees goes to phonons that it would hardly give light, so its peak and width are only for information. The hole is taken from its band's edge, though by this method it first traps itself in this crystal, by 0.42 eV, which would lower the zero-phonon line by as much. In our tests in GaN, this method's emission peaks were 0.15 to 0.9 eV too low.", "O₂ is taken as no richer than at 1000 K and 1 bar, and all else is at 0 K. With the Fermi level less than 1.53 eV below the conduction-band bottom its energy is below zero, so it would form until it had pushed the Fermi level back. No growth is in equilibrium with so unstable a crystal. Its own atoms' chemical potentials are on average 0.13 eV higher than those that are used, and one element's may be many times that, which would shift the formation energies, but not the levels.", "The level (+1/0) lies inside r²SCAN's own valence band, and would leave the gap if it moved with that edge to HSE06's. The charge −1 is stable by only 0.01 eV, which is within this method's error, so it may not be stable at all. Each charge's spin was chosen at a k-point that splits degenerate levels, and in PBEsol unless another came close there, so a higher one may be the true one. Only its likeliest places were calculated, so a lower one may have been missed. Only the nearest neighbours are listed, so longer bonds may be left out. HSE06 often makes so wide a gap too narrow, by a few tenths of an eV or, in the widest, by over 2 eV, so levels may lie further from one edge or both than is given, and one just inside the true gap may be missed. The edges' error also passes into the formation energies of charged states, and of those with a shallow or localised carrier.", "The remaining notes are on the crystal's structure and ground state.", "The crystal lies 153 meV per atom above another structure of this formula, a measured one (COD 9014595) in space group Pnma."], "on_the_method": {"known_error": "This sort of defect wasn't checked systematically, but donors' levels deeper than 0.1 eV were 0.4 eV from measured ones on average, and anion vacancies' 0.6 eV; formation energies were 0.5 eV off for Schottky and Frenkel pairs, nearly all in halides, and a like calculation of neutral oxygen vacancies was 0.8 eV off."}}, "run_times": {"this_property": ["Our DFT code, r²SCAN single point (7 atoms, 147 k-points): 5 s on 4 vCPUs (AMD EPYC).", "Our DFT code, HSE06 single point with band energies (7 atoms, 64 k-points, bands at 2 k-points): 86 s on 16 vCPUs (AMD EPYC).", "Our DFT code, r²SCAN single point with band energies (7 atoms, 243 k-points, bands at 4 k-points): 5 s on 4 vCPUs (AMD EPYC).", "Our DFT code, r²SCAN DFPT Γ-point phonons, permittivity and Born charges with their ground state (7 atoms, 147 k-points, further k-points of its own for the field's response): 17 s on 4 vCPUs (AMD EPYC).", "pydefect, finite-size charge corrections, 14 runs: 1 to 3 s each on 4 vCPUs, summing to 32 s.", "Its runs, timed or not, include those on the perfect crystal, and any on an element, but not those behind its hull of competing phases."]}}